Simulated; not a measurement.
{"formula": "Pd6Cu2Ag", "space_group": "P-6m2", "property": "plasma frequency and Fermi velocity", "method": {"name": "r²SCAN", "program": "The DFT code and BoltzTraP2 26.3.1", "known_error": "In our tests on 28 metals, its plasma frequencies missed the measured ones by 13% in the median and were mostly too high, most of all in the magnets Fe and FeSn, at 1.7 and 2.6 times the measured."}, "notes": ["BoltzTraP2 interpolated the bands from 832 irreducible k-points. The sums over the Fermi surface are at 300 K, without spin–orbit coupling. The plasma frequency is Drude's, unscreened. All electrons are taken to have one mean free path λ, which isn't calculated. Correlations that make electrons heavier are left out."], "values": {"plasma_frequency_eV": 6.2, "rms_fermi_velocity_1e5_m_per_s": 4.58, "resistivity_times_mean_free_path_1e-16_ohm_m2": 7.29, "lowest_plasma_frequency_eV": 4.59, "highest_plasma_frequency_eV": 6.86, "resistivity_times_mean_free_path_along_best_axis_1e-16_ohm_m2": 5.77, "resistivity_times_mean_free_path_along_worst_axis_1e-16_ohm_m2": 15.4}, "structure": {"cell": {"a": 2.732, "c": 20.412}, "sites": [["Pd", "2g", 0, 0, 0.2312], ["Pd", "2g", 0, 0, 0.4352], ["Pd", "2h", "1/3", "2/3", 0.1166], ["Cu", "2h", "1/3", "2/3", 0.3333], ["Ag", "1a", 0, 0, 0]], "relaxed_in": "r²SCAN", "starting_structure": "a calculated one from the Alexandria database"}, "ground_state": {"method": "r²SCAN", "program": "dft", "energy_above_hull_meV_per_atom": 74, "magnetic_order": "none"}, "notes_on_the_results": {"notes": ["The plasma frequency is 6.86 eV in the ab plane and 4.59 along c, with a root mean square of 6.20. On their own k-mesh, these sums have 1.03 states per eV and atom at the Fermi level.", "The resistivity times λ is 5.77 × 10⁻¹⁶ Ω m² in the ab plane and 15.4 along c, with a harmonic mean of 7.29."]}, "run_times": {"this_property": ["r²SCAN single point with band energies (9 atoms, 392 k-points, bands at 66 k-points): 55 s on 4 vCPUs (Intel Xeon).", "r²SCAN single point with band energies, 7 runs (9 atoms, 392 k-points): from 21 s (bands at 183 k-points) to 72 s (bands at 416 k-points) on 16 vCPUs (Intel Xeon), summing to 4.7 min.", "BoltzTraP2, band interpolation and Boltzmann transport, 4 runs (9 atoms, 18 bands): from 20 s (66 irreducible k-points) to 42 s (183 irreducible k-points) on 4 vCPUs (Intel Xeon), summing to 1.9 min.", "Together these used 86 vCPU-minutes."]}}